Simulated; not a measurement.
{"formula": "CrMnRhGa", "space_group": "F-43m", "property": "Bader charges", "method": {"name": "r²SCAN, with Bader's analysis of the density", "program": "our DFT code", "known_error": "In our tests on over 100 crystals, our DFT code's and VASP's mean charges of an element differed by 0.01 e in the median, and by about 0.3 e at most, in perchlorates, where our DFT code's match a calculation with all the electrons."}, "notes": ["A Bader charge is not an oxidation state: in a salt it's usually smaller, and in an alloy it also counts how the atoms share the space.", "Our own script averages the atoms' charges, and gives any maximum of the density on a bond between two like atoms of a non-metal or metalloid to those atoms.", "Electrons between the atoms, as in an electride, count as an atom's unless the density has a maximum there.", "The remaining notes are on the crystal's structure and ground state.", "r²SCAN can give a metal moments that are too large, or that the real one lacks, and can choose the wrong order."], "values": {"mean_charges_e": {"Cr": 0.55, "Mn": 0.52, "Rh": -1.11, "Ga": 0.04}, "mean_basin_volumes_Å3": {"Cr": 11.8, "Mn": 11.5, "Rh": 18.5, "Ga": 13.4}}, "structure": {"cell": {"a": 6.044}, "sites": [["Cr", "4a", 0, 0, 0], ["Mn", "4c", 0.25, 0.25, 0.25], ["Rh", "4b", 0.5, 0.5, 0.5], ["Ga", "4d", 0.75, 0.75, 0.75]], "relaxed_in": "r²SCAN", "starting_structure": "a calculated one from the Alexandria database"}, "ground_state": {"method": "r²SCAN", "program": "our DFT code", "energy_above_hull_meV_per_atom": 0, "magnetic_order": "ferrimagnetic"}, "run_times": {"this_property": ["Our DFT code, r²SCAN single point with Bader charges (4 atoms, 16×16×16 k-mesh, spin-polarised): 57 s on 4 vCPUs (AMD EPYC)."]}}